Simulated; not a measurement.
{"formula": "Ba2ZnSnTe5", "space_group": "Cmc2_1", "property": "orbital make-up of the electronic states", "method": {"name": "r²SCAN+rVV10, with Löwdin's projections of the states", "program": "our DFT code", "known_error": "In our tests on 61 crystals, our DFT code and VASP agreed within 0.05 eV on a centre and 1 point on a share nine times in ten, but another choice of orbitals often changes a share by 10 to 60% of itself, and typically moves a centre by 0.1 eV, or by 0.3 for an early metal's d and 0.7 for a metal's p."}, "notes": ["Our DFT code projects the states on free atoms' orbitals, made orthogonal by Löwdin's method, and our own script averages over energy, so counts and shares are approximate.", "A shell's centre is the mean energy of the middle 80% of its filled states, over all its element's atoms, and its marks are the means around their 10% and 90% points. Its count includes its share of the bonds, so a formally empty shell has one too.", "In our tests against measurement (in arXiv:1505.05245 and arXiv:2007.11150), r²SCAN put the d states of Zn and Cd 1.6 to 3.2 eV too high.", "Energies are from the Fermi level, and states are counted down to −17 eV. A shell may have gaps between its marks, so its centre is a mean and needn't be a level. Weight in a distant band can pull a mark far out, and the centre too.", "Densities of states are of both spins, and are converged to about 5%, except beside narrow peaks and in dips. Those at the Fermi level are averaged over about 0.1 eV, so beside a steep edge they take in its tail.", "The rest of the states lies in shells that aren't named, such as most elements' outer s, or in no orbital, as between the atoms. Most metals' empty p shells aren't projected on, so their neighbours' counts and shares take in part of that weight.", "The empty d shell of Ba is projected on for the shares, and not for the counts.", "The d shell of Ba is wide enough to take in part of the neighbours' states, so its weight at the Fermi level can be too high.", "These states are calculated without spin–orbit coupling, which would split Ba 5p, Sn 5p and Te 5p."], "values": {"filled_shells": {"Ba 5p": {"electrons_per_atom": 6.0, "centre_eV": -13.14, "lower_mark_eV": -13.3, "upper_mark_eV": -12.5}, "Zn 3d": {"electrons_per_atom": 10.0, "centre_eV": -7.04, "lower_mark_eV": -7.2, "upper_mark_eV": -6.9}, "Sn 5s": {"electrons_per_atom": 1.6, "centre_eV": -7.03, "lower_mark_eV": -11.1, "upper_mark_eV": -2.5}, "Sn 5p": {"electrons_per_atom": 2.2, "centre_eV": null, "lower_mark_eV": null, "upper_mark_eV": -1.2}, "Te 5s": {"electrons_per_atom": 1.9, "centre_eV": -10.63, "lower_mark_eV": -11.9, "upper_mark_eV": -8.1}, "Te 5p": {"electrons_per_atom": 4.8, "centre_eV": -2.0, "lower_mark_eV": -4.4, "upper_mark_eV": -0.7}}, "states_at_the_fermi_level_per_eV_per_atom": 0.19, "mean_states_per_eV_per_atom_in_ranges_from_the_fermi_level": {"−1.5 to 0 eV": 0.75, "−0.3 to 0 eV": 0.2, "0 to 0.3 eV": 0.16, "0 to 1.5 eV": 0.15}, "shares_at_the_fermi_level_percent": {"Te 5p": 72, "Sn 5s": 12, "Sn 5p": 6, "Ba 5d": 4, "Te 5s": 2, "the rest": 4}, "states_at_the_fermi_level_per_eV_per_atom_of_its_element": {"Ba 5d": 0.038, "Zn 3d": 0.004, "Sn 5s": 0.21, "Sn 5p": 0.11, "Te 5s": 0.007, "Te 5p": 0.25}}, "structure": {"cell": {"a": 4.516, "b": 21.974, "c": 12.6}, "sites": [["Ba", "4a", 0, 0.1146, 0], ["Ba", "4a", 0, 0.1158, 0.4177], ["Zn", "4a", 0, 0.4553, 0.139], ["Sn", "4a", 0, 0.2326, 0.7077], ["Te", "4a", 0, 0.0828, 0.7186], ["Te", "4a", 0, 0.275, 0.047], ["Te", "4a", 0, 0.2756, 0.3679], ["Te", "4a", 0, 0.3642, 0.7087], ["Te", "4a", 0, 0.5, 0.9529]], "relaxed_in": "r²SCAN+rVV10", "starting_structure": "a calculated one from the Alexandria database"}, "ground_state": {"method": "r²SCAN+rVV10", "program": "our DFT code", "energy_above_hull_meV_per_atom": 72, "magnetic_order": "none"}, "notes_on_the_results": {"notes": ["Part of Sn 5p lies far down, among the s bands, which pull its lower mark down to −10.9 eV, and can pull its centre too, which comes out at −4.07 eV, so neither is given as a value.", "Within 1.5 eV of the Fermi level the density of states, per eV and atom and averaged over about 0.1 eV, is highest (1.39) at the lower end of that range. Unaveraged, it is under 0.002, as in a gap or a very light band, from about +1.46 to +1.66 eV."]}, "run_times": {"this_property": ["Our DFT code, r²SCAN+rVV10 single point with density of states, 2 runs (18 atoms, 192 k-points, 1,350-point k-mesh for the density of states): 6.7 to 8.1 min each on 16 vCPUs (AMD EPYC).", "Of these, the runs added for the analysis of the shells (methods run: r²SCAN+rVV10) used 2.2 vCPU-hours.", "Of these, the runs added for the analysis of the Fermi level (methods run: r²SCAN+rVV10) used 1.8 vCPU-hours.", "A calculation may also rest on runs that weren't added for it."]}}